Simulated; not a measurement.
{"formula": "Sr2YUS6", "space_group": "P2_1/c", "property": "effective masses", "method": {"name": "r²SCAN+rVV10 without spin–orbit coupling or phonons, as the bare bands' conductivity masses, averaged over each edge's carriers at 300 K", "program": "The DFT code and BoltzTraP2 26.3.1"}, "notes": ["A carrier's mass is the harmonic mean over directions.", "The distance to the next band is the least at one k-point, among the states within 0.1 eV of the edge.", "Spin–orbit coupling splits a degenerate valence top, and can make the holes' density-of-states mass lighter.", "The moments are held in their order, which a real crystal may have lost at 300 K. Another order, even of nearly the same energy, can halve or double a heavy mass.", "Values are capped at 50 mₑ. A heavier mass is only rough, and the interpolation's noise can make it far too light.", "In reality an actinide's 5f bands are much changed by spin–orbit coupling and by correlation, which are left out, so the figures for any edge that is made of them are only a rough guide.", "The remaining notes are on the crystal's structure and ground state.", "A partly filled 5f shell has several states in r²SCAN, and a calculation can end in one that is up to 0.1 eV per atom above the lowest, with another gap and another ranking of the magnetic orders.", "The ground state's moments on uranium are the spins alone, without the orbital moments that spin–orbit coupling brings. The real moments on uranium, and their order, may be quite different, or they may vanish.", "r²SCAN puts the filled 5f levels of uranium too high and the empty ones too low, so the real gap may be much wider than r²SCAN's.", "With spin–orbit coupling a gap in r²SCAN+rVV10 is usually too narrow, so it needn't be nearer the real one than the gap without.", "r²SCAN+rVV10 can choose the wrong magnetic order, or give one to a crystal that really has none."], "caution": "Some of these results are doubtful; see the notes after them.", "structure": {"cell": {"a": 6.884, "b": 7.395, "c": 12.166, "beta": 124.3}, "sites": [["Sr", "4e", 0.2218, 0.0821, 0.7493], ["Y", "2a", 0, 0, 0], ["U", "2d", 0.5, 0, 0.5], ["S", "4e", 0.1346, 0.1885, 0.442], ["S", "4e", 0.2577, 0.6988, 0.4394], ["S", "4e", 0.3704, 0.0357, 0.2547]], "relaxed_in": "r²SCAN+rVV10", "starting_structure": "a calculated one from the Alexandria database"}, "values": {"electron_mass_mₑ": 4.2, "electron_masses_by_direction_mₑ": {"along c": 2.9, "along b": 3.0, "normal to the bc plane": "over 50"}, "electron_density_of_states_mass_mₑ": 5.0, "effective_density_of_conduction_states_at_300_K_per_cm3": 2.8e+20, "distance_to_the_next_conduction_band_of_its_spin_eV": 0.0, "hole_mass_mₑ": "over 50", "hole_masses_by_direction_mₑ": {"at 3° from a": "over 50", "along b": "over 50", "at 3° from the normal to the ab plane": "over 50"}, "hole_density_of_states_mass_mₑ": 28, "effective_density_of_valence_states_at_300_K_per_cm3": 3.7e+21, "distance_to_the_next_valence_band_of_its_spin_eV": 0.0}, "ground_state": {"method": "r²SCAN+rVV10", "program": "dft", "energy_above_hull_meV_per_atom": 0, "magnetic_order": "antiferromagnetic"}, "notes_on_the_results": {"notes": ["Electrons: 2.86 mₑ along c, 2.95 along b and 56 normal to the bc plane, with a harmonic mean of 4.25. Their density-of-states mass, with all bands and valleys, is 5.02 mₑ. At the edge's own wavevector, the next band of its spin lies 0.12 eV higher. Among the states within 0.1 eV of the edge, that vertical distance falls to zero.", "Holes: 5800 mₑ at 3° from a, 11000 along b and 15000 at 3° from the normal to the ab plane, with a harmonic mean of 8900. Their density-of-states mass, with all bands and valleys, is 28.0 mₑ. Two bands of one spin meet at the edge, to within 5 meV.", "The gap of these bands, 1.41 eV, is well under HSE06's, 2.65, so their edges may be other states than the real ones, or have other shapes.", "The magnetic cell is twice as large as the crystal's primitive cell. That folds the bands, so the next band can be the same one, brought from another wavevector.", "The remaining notes are on the crystal's structure and ground state.", "The ground state's band edges weren't searched for again with spin–orbit coupling, so its gap with that may be too wide."], "on_the_method": {"known_error": "We have no test on magnets or on bands as narrow as its electrons' and holes', whose masses depend strongly on the functional, and whose real carriers often hop as small polarons."}}, "run_times": {"this_property": ["r²SCAN+rVV10 single point with band energies, 10 runs (40 atoms, 45 k-points, spin-polarised): from 35 s (bands at 1 k-point) to 5.0 min (bands at 160 k-points) on 16 vCPUs, summing to 30 min.", "BoltzTraP2, band interpolation and Boltzmann transport (40 atoms, 28 bands, 414 irreducible k-points): 14 s on 4 vCPUs (AMD EPYC).", "Together these used 7.9 vCPU-hours."]}}